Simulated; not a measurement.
{"formula": "VPd2Ag", "space_group": "P4/mmm", "property": "relaxed structure and formation energy", "method": {"name": "r²SCAN", "program": "dft", "known_error": "On magnetic metals in our tests, it missed measured formation enthalpies by 0.08 eV per atom and volumes by 2% on average. Its competing phases and elements may have used any of our builds. Put on one zero, their energies agreed within 0.13 meV per atom in nine of ten, but about one magnetic run in fifty ended in another state."}, "notes": ["A learned potential took the relaxation's first steps, and DFT finished it. No distortion of lower symmetry was looked for, except any that an order of spins or orbitals brings, so the crystal may be unstable against one.", "The hull is built from a list of measured and predicted phases of these elements, in the same method. Most of those were relaxed by a learned potential and then loosely by DFT, which in a few left the potential's cell as it was.", "In our tests the cohesive energies of 22 transition metals missed by 0.4 eV per atom on average, and a compound carries its elements' errors in proportion.", "The states at the Fermi level are averaged over about 0.1 eV.", "The formation energy is relative to bcc V, fcc Pd (ferromagnetic in r²SCAN, unlike the real metal; the moments lower that metal by about 10 meV per Pd atom) and fcc Ag.", "Our list of phases has no other structure of this formula, so none was compared.", "r²SCAN can give a metal moments that are too large, or that the real one lacks, and can choose the wrong order."], "caution": "Some of these results are doubtful; see the notes after them.", "values": {"formation_energy_eV_per_atom": -0.198, "energy_above_hull_meV_per_atom": 37, "cohesive_energy_eV_per_atom": 4.13, "band_gap_eV": 0.0, "states_at_fermi_level_per_eV_per_atom": 0.83, "unenhanced_sommerfeld_coefficient_mJ_per_K2_per_mol_of_atoms": 1.97, "density_g_per_cm3": 10.1, "volume_Å3_per_atom": 15.27, "magnetic_order": "antiferromagnetic", "kind_of_order_is_decided_in_this_method": true, "net_moment_μB_per_formula_unit": 0.0, "dimensions_of_bonding": 3, "is_polar": false, "nearest_neighbours_Å": {"V–Pd": 2.67, "Ag–Ag": 2.81}, "neighbours": {"V": "8 Pd at 2.67 Å and 4 V at 2.81 Å [cuboctahedron]", "Pd": "4 V at 2.67 Å, 4 Pd at 2.81 Å and 4 Ag at 2.88 Å [cuboctahedron]", "Ag": "4 Ag at 2.81 Å and 8 Pd at 2.88 Å [cuboctahedron]"}, "shortest_distances_of_other_pairs_Å": {"V–Ag": 3.87}, "lowest_mixture_of_other_formulas": [{"formula": "VPd2", "space_group": "Immm", "share_of_atoms": 0.75, "formation_energy_eV_per_atom": -0.314, "structure_is_from": "the Materials Project"}, {"formula": "Ag", "share_of_atoms": 0.25}], "energy_above_that_mixture_meV_per_atom": 37}, "structure": {"cell": {"a": 2.811, "c": 7.733}, "sites": [["V", "1a", 0, 0, 0], ["Pd", "2h", 0.5, 0.5, 0.2306], ["Ag", "1b", 0, 0, 0.5]], "relaxed_in": "r²SCAN", "before_relaxation": {"source": "a calculated one from the Alexandria database", "space_group": "P4/mmm", "cell": {"a": 2.817, "c": 7.768}, "sites": [["V", "1a", 0, 0, 0], ["Pd", "2h", 0.5, 0.5, 0.2266], ["Ag", "1b", 0, 0, 0.5]]}}, "notes_on_the_results": {"notes": ["In its magnetic order, a distortion strains the crystal by up to 0.4%, which is averaged out in the structure that is given."]}, "run_times": {"relaxation_and_ground_state": ["The learned potential PET-OMat, first guess at the structure, which DFT may not use (4 atoms): 12 s on 4 vCPUs (AMD EPYC).", "r²SCAN single point, 13 runs: from 7 s (4 atoms, 486 k-points, light settings) to 33 s (8 atoms, 400 k-points, spin-polarised, light settings) on 4 vCPUs (Intel Xeon), summing to 3.7 min.", "r²SCAN single point, 6 runs (spin-polarised): from 9 s (16 atoms, 150 k-points, light settings) to 63 s (8 atoms, 2,304 k-points) on 16 vCPUs, summing to 2.9 min.", "r²SCAN relaxation (4 atoms, 588 k-points, spin-polarised, 6 steps): 30 s on 4 vCPUs (Intel Xeon).", "r²SCAN relaxation, 3 runs (spin-polarised, 5 steps): from 21 s (16 atoms, 160 k-points) to 29 s (4 atoms, 3,468 k-points) on 16 vCPUs, summing to 71 s.", "r²SCAN single point with band energies (16 atoms, 1,152 k-points, bands at 179 k-points, spin-polarised): 2.9 min on 16 vCPUs (Intel Xeon).", "Together these used 2.2 vCPU-hours."]}}